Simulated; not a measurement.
{"formula": "Ca4MnF10", "space_group": "R-3m", "property": "magnetic ground state among collinear orders", "method": {"name": "r²SCAN+U (U = 1.7 eV on Mn)", "program": "dft", "known_error": "On oxides and halides with a U in our tests, it told rightly whether a magnet has a net moment or is an antiferromagnet in 158 of 184, missed measured ordered moments by 0.3 μB on average, and gave an order to 10 of 11 that really have none. Its competing phases and elements may have used one too. Put on one zero, their energies agreed within 0.13 meV per atom in nine of ten, but about one magnetic run in fifty ended in another state."}, "notes": ["The moments are spins alone, and a site's is that within a sphere whose radius is about 0.4 of its atom's shortest bond.", "In our tests on five chlorides and bromides, the gap in r²SCAN with a U was up to 1.5 eV too narrow. We have tested no fluoride, whose gap may be several eV too narrow.", "The nearest spins form triangles, whose three spins can't all be opposed. So a non-collinear order, which this search leaves out, may be lower."], "caution": "Some of these results are doubtful; see the notes after them.", "structure": {"cell": {"a": 3.817, "c": 46.475}, "sites": [["Ca", "6c", 0, 0, 0.2007], ["Ca", "6c", 0, 0, 0.3978], ["Mn", "3a", 0, 0, 0], ["F", "6c", 0, 0, 0.0472], ["F", "6c", 0, 0, 0.1498], ["F", "6c", 0, 0, 0.2517], ["F", "6c", 0, 0, 0.3479], ["F", "6c", 0, 0, 0.4488]], "relaxed_in": "r²SCAN+U (U = 1.7 eV on Mn)", "starting_structure": "a calculated one from the Alexandria database"}, "values": {"magnetic_order": "antiferromagnetic", "kind_of_order_is_decided_in_this_method": true, "net_moment_μB_per_formula_unit": 0.0, "site_moments_μB": {"Mn": [4.36, -4.36]}, "list_of_orders": [{"order": "spins opposed in 2/3 of the Mn–Mn pairs at 3.82 Å, 1/3 at 6.61 Å and 2/3 at 15.65 Å", "energy_meV_per_magnetic_atom": -4.0}, {"order": "the ground state's order (spins opposed in 2/3 of the Mn–Mn pairs at 3.82 Å, 2/3 at 6.61 Å and 1/3 at 15.65 Å)", "energy_meV_per_magnetic_atom": -3.9}, {"order": "spins opposed in 2/3 of the Mn–Mn pairs at 3.82 Å, 2/3 at 6.61 Å and 2/3 at 15.65 Å", "energy_meV_per_magnetic_atom": -3.9}, {"order": "parallel spins", "energy_meV_per_magnetic_atom": 0}]}, "ground_state": {"method": "r²SCAN+U", "program": "dft", "energy_above_hull_meV_per_atom": 11}, "notes_on_the_results": {"notes": ["By their coarse meshes of k-points, the list's energies can be several meV off.", "Spins are opposed in 2/3 of the Mn–Mn pairs at 3.82 Å. The spins form alternating (101) layers, 3.3 Å apart.", "This is the lowest state found from five collinear starts. The list's distances and energies, per Mn, are from rougher runs with fewer k-points, on the structure relaxed from parallel spins. With the full k-points, and relaxed only where that promised a gain, this state lies 3.9 meV per Mn below parallel spins. Relaxing this order promised next to no gain, so its structure is the one to which the parallel start relaxed. The list leaves out further states, from 0.0 up."]}}